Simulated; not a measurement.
{"formula": "Sr2Rh5Bi4", "space_group": "Fmmm", "property": "orbital make-up of the electronic states", "method": {"name": "r²SCAN, with Löwdin's projections of the states", "program": "our DFT code", "known_error": "In our tests on 61 crystals, our DFT code and VASP agreed within 0.05 eV on a centre and 1 point on a share nine times in ten, but another choice of orbitals often changes a share by 10 to 60% of itself, and typically moves a centre by 0.1 eV, or by 0.3 for an early metal's d and 0.7 for a metal's p."}, "notes": ["Our DFT code projects the states on free atoms' orbitals, made orthogonal by Löwdin's method, and our own script averages over energy, so counts and shares are approximate.", "A shell's centre is the mean energy of the middle 80% of its filled states, over all its element's atoms, and its marks are the means around their 10% and 90% points. Its count includes its share of the bonds, so a formally empty shell has one too.", "Energies are from the Fermi level, and states are counted down to −12 eV, or −17 for Bi 6s and Bi 6p. A shell may have gaps between its marks, so its centre is a mean and needn't be a level. Weight in a distant band can pull a mark far out, and the centre too.", "Densities of states are of both spins, and are converged to about 5%, except beside narrow peaks and in dips. Those at the Fermi level are averaged over about 0.1 eV, so beside a steep edge they take in its tail.", "The rest of the states lies in shells that aren't named, such as most elements' outer s, or in no orbital, as between the atoms. Most metals' empty p shells aren't projected on, so their neighbours' counts and shares take in part of that weight.", "The empty d shell of Sr is projected on for the shares, and not for the counts.", "The d shell of Sr is wide enough to take in part of the neighbours' states, so its weight at the Fermi level can be too high.", "These states are calculated without spin–orbit coupling, which would split Bi 6p."], "structure": {"cell": {"a": 6, "b": 10.753, "c": 16.252}, "sites": [["Sr", "8i", 0, 0, 0.3769], ["Rh", "4a", 0, 0, 0], ["Rh", "8e", 0.25, 0.25, 0], ["Rh", "8f", 0.25, 0.25, 0.25], ["Bi", "16m", 0, 0.1618, 0.1272]], "relaxed_in": "r²SCAN", "starting_structure": "a calculated one from the Alexandria database"}, "values": {"filled_shells": {"Rh 4d": {"electrons_per_atom": 8.6, "centre_eV": -2.31, "lower_mark_eV": -4.2, "upper_mark_eV": -1.0}, "Bi 6s": {"electrons_per_atom": 1.7, "centre_eV": -11.82, "lower_mark_eV": -12.6, "upper_mark_eV": -7.4}, "Bi 6p": {"electrons_per_atom": 3.4, "centre_eV": -3.79, "lower_mark_eV": -5.5, "upper_mark_eV": -1.0}}, "states_at_the_fermi_level_per_eV_per_atom": 0.51, "mean_states_per_eV_per_atom_in_ranges_from_the_fermi_level": {"−1.5 to 0 eV": 0.76, "−0.3 to 0 eV": 0.44, "0 to 0.3 eV": 0.66, "0 to 1.5 eV": 0.55}, "shares_at_the_fermi_level_percent": {"Rh 4d": 51, "Bi 6p": 28, "Sr 4d": 9, "Bi 6s": 2, "the rest": 10}, "states_at_the_fermi_level_per_eV_per_atom_of_its_element": {"Sr 4d": 0.26, "Rh 4d": 0.58, "Bi 6s": 0.032, "Bi 6p": 0.39}}, "ground_state": {"method": "r²SCAN", "program": "our DFT code", "energy_above_hull_meV_per_atom": 112, "magnetic_order": "none"}, "notes_on_the_results": {"notes": ["Within 1.5 eV of the Fermi level the density of states, per eV and atom and averaged over about 0.1 eV, is highest (1.52) at −1.45 eV. Within 1.5 eV of the Fermi level it is lowest (0.43) at −0.20 eV."]}, "run_times": {"this_property": ["Our DFT code, r²SCAN single point with density of states, 2 runs (11 atoms, 7×7×7 k-mesh, 13×13×13 k-mesh for the density of states): 87 s to 1.8 min each on 16 vCPUs (Intel Xeon).", "Of these, the runs added for the analysis of the shells (methods run: r²SCAN) used 23 vCPU-minutes.", "Of these, the runs added for the analysis of the Fermi level (methods run: r²SCAN) used 29 vCPU-minutes.", "A calculation may also rest on runs that weren't added for it."]}}